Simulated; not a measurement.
{"material": "amorphous SiO₂/largely crystalline HfO₂ with an oxide layer of 50% Nd and 50% U, at 3.6×10¹⁴ cations/cm²", "family": "thinner and thicker dipole layers between amorphous silica and largely crystalline hafnia", "design": {"dopant": "U", "codopant": "Nd", "share": 50, "cations": 4}, "added_cations_1e14_per_cm2": {"Nd": 1.81, "U": 1.81}, "method": "Learned potentials made this structure. NEP89 quenched the two films, and PET-MAD relaxed them, and then, with every mass set to 25 u, melted the middle of the stack at 5000 K, held it at 3200 K for 4.5 ps, cooled it to 1400 K in 9 ps and then to 100 K, and relaxed it. r²SCAN in our DFT code at 500 eV (PAW, Γ point, dipole correction) then relaxed it for up to 12 steps, towards 0.12 eV/Å. Atoms tagged 0 stayed where the potentials put them, and those tagged 2 moved as one body. The undoped stacks' and crystalline oxides' values were calculated beforehand in our DFT code, with the same PAW files. A threshold shift is the vacuum step of a blank, which is the same stack with a layer of HfO₂, less this stack's. The learned potential is poor for open 4f shells, so it melted La in place of Nd, and only the DFT relaxation tells the two apart. There Nd is trivalent, with its 4f electrons held in the core, so their levels are left out of the gap. The blank's layer has as many cations as this one. What HSE06 adds to the blank is taken from a blank with eight. No cell was tested for whether bonds still join the silica to the hafnia.", "check_against_measurements": "At this dose the method failed its check. With La, Al and Y, mean shifts from the blank were 0.165 V off, where predicting no shift gives 0.166, though the three came out in the measured order. From the stack with no layer, which wasn't the check's zero, they were 0.05 V off. The measured values were interpolated or scaled from other doses, and the other elements and quantities are unchecked at this one. No measured shift was compared for Nd. No measured shift was compared for U.", "limits": "There is no silicon channel, gate metal or fixed charge, and the layer was put at the interface by hand. The potentials have no explicit long-range electrostatics. PET-MAD's energies favour large dipoles more than r²SCAN's do, so it probably exaggerates differences between layers. The slab's free faces can set its gap. The melt's height is fixed by an assumed volume for each oxide, which the added thickness mostly repeats.", "note": "This is one small glass. Its step scatters from glass to glass by 0.6 to 1.2 V, depending on the layer, so only the mean of many is a prediction. A state's shares are as our DFT code divides it among the atoms, and another division would give other shares.", "caution": "Some of these results are doubtful; see the notes after them.", "zero_of_the_shifts": "The blank only adds HfO₂ to HfO₂, which should shift nothing, yet its vacuum step lies 0.21 ± 0.05 V from that of the stack with no layer, for an unknown cause. So the zero of these shifts is unsure by about that much, and those from the blank were mostly more negative than the measured ones.", "threshold_shift_of_all_cells_V": {"mean": -0.228, "standard_error": 0.063, "cells": 125, "mean_from_the_stack_with_no_layer": -0.016}, "r2SCAN": {"vacuum_step_hafnia_less_silica_eV": -0.765, "slab_gap_eV": 2.096, "highest_filled_state_shares": {"O": 0.94, "Si": 0.0, "Hf": 0.03, "U": 0.01, "Nd": 0.02}, "lowest_empty_state_shares": {"O": 0.1, "Si": 0.0, "Hf": 0.0, "U": 0.89, "Nd": 0.0}, "threshold_shift_V": -1.191, "largest_force_left_eV_per_angstrom": 0.096, "dopants": {"Nd": {"effective_coordination_number": 4.52, "oxygen_bond_angstrom": 2.363, "share_of_its_oxygens_on_Si": 0.22, "share_of_its_oxygens_on_Hf": 0.67}, "U": {"effective_coordination_number": 3.78, "oxygen_bond_angstrom": 1.958, "share_of_its_oxygens_on_Si": 0.25, "share_of_its_oxygens_on_Hf": 0.38}}, "Si_O_Si_bridges": 46, "oxygens_on_one_Si": 4, "O_O_bonds": 0}, "structure_from_the_learned_potentials": {"cell_angstrom": [10.5, 10.5, 28.0], "elements": "O O O O O Si O Si O O O O Si O Si O Si O Si O O O O Si O Si Si Si O Si O O O Si O Si Si O Si Si O O Si O O Si O Si O O O O O O O Si Si O O O O Si O O O O O O Si O O Si O O O O Hf O Hf Hf Hf Hf O O O O O O O Hf O O O O O O Hf O Hf Hf O O O O O O Hf O O O O Hf O Hf O O O Hf O Hf O O O O Hf O O O O O Hf Hf Hf O O Hf Hf O O Hf O Hf Hf Hf O O U O Nd O O U O O O O Nd", "tags": "1110100010101001100111111110100100011111110100100011001110100000010000101121112222212122212111212212111121221121212122222211221222121111121121121111111111111", "positions_angstrom": [[4.106, 1.696, 10.396], [2.692, 7.77, 9.886], [5.621, 5.797, 11.467], [7.817, 4.798, 7.934], [0.0, 4.19, 12.116], [1.522, 1.25, 6.184], [5.402, 3.393, 7.677], [4.64, 0.647, 6.315], [7.586, 0.318, 17.219], [2.52, 8.545, 5.363], [4.132, 4.567, 9.712], [1.077, 5.396, 6.664], [4.459, 0.42, 9.433], [9.558, 6.74, 7.895], [8.636, 4.002, 6.778], [9.499, 0.946, 9.239], [2.927, 7.532, 11.481], [3.071, 0.876, 6.069], [10.462, 2.067, 8.537], [4.213, 7.919, 12.358], [1.782, 8.393, 12.255], [7.496, 6.636, 9.709], [3.939, 1.186, 13.055], [9.661, 5.497, 11.573], [10.194, 9.466, 10.962], [0.152, 8.505, 12.212], [6.529, 9.72, 11.527], [1.106, 8.886, 6.081], [8.104, 5.698, 12.143], [4.436, 5.568, 5.682], [0.708, 10.421, 5.621], [0.611, 2.914, 9.77], [4.964, 9.688, 5.681], [10.241, 6.297, 6.476], [1.336, 2.779, 5.578], [4.953, 0.33, 14.023], [4.229, 4.994, 11.258], [9.993, 1.557, 11.723], [3.585, 2.196, 11.868], [9.377, 0.363, 10.768], [2.907, 5.889, 11.563], [9.577, 5.179, 9.992], [2.011, 4.146, 6.21], [7.84, 0.085, 11.12], [1.316, 8.785, 7.707], [4.153, 4.334, 8.162], [1.963, 2.448, 11.988], [5.995, 3.208, 6.153], [0.04, 7.7, 5.698], [4.352, 5.691, 7.303], [10.289, 6.932, 11.9], [1.881, 1.704, 15.361], [7.597, 3.036, 6.047], [9.241, 5.176, 5.809], [3.008, 10.221, 9.241], [0.507, 2.781, 11.373], [6.989, 6.601, 11.25], [9.753, 3.099, 7.519], [6.944, 8.143, 11.705], [5.626, 4.54, 5.288], [3.855, 8.33, 7.602], [4.02, 8.399, 5.973], [4.667, 7.1, 5.236], [5.421, 1.825, 5.549], [1.115, 1.322, 7.728], [5.471, 9.97, 10.298], [2.792, 3.655, 7.563], [5.012, 0.698, 7.899], [2.661, 8.774, 8.625], [3.067, 4.83, 5.168], [4.249, 3.646, 12.132], [8.626, 5.834, 8.864], [3.98, 2.825, 17.102], [5.736, 3.087, 18.84], [2.244, 2.114, 22.83], [5.724, 0.394, 19.06], [4.023, 9.504, 18.683], [3.866, 0.308, 17.198], [7.493, 8.512, 22.403], [2.242, 5.925, 21.308], [0.493, 8.513, 22.406], [0.493, 3.261, 22.405], [7.493, 7.038, 21.015], [2.174, 0.411, 19.151], [0.492, 9.763, 20.821], [9.278, 0.423, 19.194], [0.494, 1.79, 21.016], [5.744, 7.367, 22.829], [0.494, 4.513, 20.823], [5.774, 6.888, 17.484], [9.241, 9.806, 22.777], [4.111, 8.069, 17.034], [0.448, 8.1, 17.133], [3.582, 5.649, 14.292], [9.242, 2.114, 22.829], [9.22, 3.119, 19.005], [3.994, 8.511, 22.407], [7.492, 1.789, 21.015], [5.731, 1.578, 17.24], [5.742, 5.925, 21.307], [0.399, 0.283, 17.122], [2.223, 3.15, 18.882], [5.776, 5.626, 19.137], [0.697, 5.489, 17.014], [2.242, 7.365, 22.832], [9.264, 8.402, 18.982], [5.742, 0.676, 21.305], [9.243, 7.365, 22.831], [7.528, 8.002, 17.253], [2.187, 5.685, 19.154], [3.991, 4.511, 20.824], [0.496, 9.502, 18.719], [7.492, 9.762, 20.82], [2.271, 6.924, 17.428], [3.991, 9.761, 20.822], [2.278, 8.383, 18.849], [2.24, 9.806, 22.78], [2.242, 0.676, 21.306], [0.493, 7.04, 21.016], [9.243, 0.677, 21.304], [5.743, 2.116, 22.83], [5.742, 4.557, 22.782], [5.727, 8.353, 18.948], [9.32, 5.68, 19.076], [7.493, 3.261, 22.406], [3.993, 1.789, 21.017], [7.491, 5.473, 17.154], [3.992, 7.038, 21.019], [7.49, 4.512, 20.822], [2.24, 4.556, 22.783], [7.445, 4.154, 18.704], [9.243, 5.926, 21.307], [7.481, 9.483, 18.704], [0.384, 2.869, 17.128], [7.527, 2.792, 17.089], [2.297, 1.664, 17.414], [4.002, 4.215, 18.658], [9.242, 4.555, 22.779], [5.982, 6.777, 15.282], [9.189, 1.65, 17.59], [5.743, 9.807, 22.779], [0.505, 4.281, 18.693], [9.264, 6.967, 17.477], [3.993, 3.261, 22.407], [2.204, 7.606, 15.326], [3.957, 5.619, 17.213], [7.769, 5.21, 14.875], [4.029, 9.548, 14.564], [1.096, 3.859, 15.064], [9.386, 3.969, 14.762], [6.52, 4.04, 14.385], [4.092, 7.412, 14.531], [5.591, 1.122, 15.243], [10.242, 9.154, 13.605], [6.05, 10.228, 12.972], [9.009, 6.569, 15.323], [1.346, 9.842, 15.051]]}, "structure_after_r2SCAN": {"cell_angstrom": [10.5, 10.5, 28.0], "elements": "O O O O O Si O Si O O O O Si O Si O Si O Si O O O O Si O Si Si Si O Si O O O Si O Si Si O Si Si O O Si O O Si O Si O O O O O O O Si Si O O O O Si O O O O O O Si O O Si O O O O Hf O Hf Hf Hf Hf O O O O O O O Hf O O O O O O Hf O Hf Hf O O O O O O Hf O O O O Hf O Hf O O O Hf O Hf O O O O Hf O O O O O Hf Hf Hf O O Hf Hf O O Hf O Hf Hf Hf O O U O Nd O O U O O O O Nd", "tags": "1110100010101001100111111110100100011111110100100011001110100000010000101121112222212122212111212212111121221121212122222211221222121111121121121111111111111", "positions_angstrom": [[4.091, 1.778, 10.291], [2.639, 7.731, 9.835], [5.623, 5.851, 11.43], [7.817, 4.798, 7.934], [0.01, 4.217, 12.103], [1.522, 1.25, 6.184], [5.402, 3.393, 7.677], [4.64, 0.647, 6.315], [7.528, 0.452, 17.026], [2.52, 8.545, 5.363], [4.128, 4.607, 9.702], [1.077, 5.396, 6.664], [4.459, 0.444, 9.425], [9.558, 6.74, 7.895], [8.636, 4.002, 6.778], [9.485, 0.965, 9.234], [2.916, 7.556, 11.422], [3.071, 0.876, 6.069], [10.462, 2.067, 8.537], [4.224, 7.999, 12.229], [1.78, 8.419, 12.201], [7.498, 6.661, 9.675], [3.951, 1.21, 12.891], [9.662, 5.522, 11.557], [10.194, 9.476, 10.902], [0.154, 8.535, 12.165], [6.538, 9.752, 11.522], [1.106, 8.886, 6.081], [8.097, 5.724, 12.102], [4.436, 5.568, 5.682], [0.708, 10.421, 5.621], [0.605, 2.946, 9.742], [4.964, 9.688, 5.681], [10.241, 6.297, 6.476], [1.336, 2.779, 5.578], [4.902, 0.392, 13.922], [4.234, 5.047, 11.244], [10.028, 1.574, 11.703], [3.595, 2.269, 11.77], [9.382, 0.382, 10.762], [2.897, 5.916, 11.542], [9.569, 5.174, 9.986], [2.011, 4.146, 6.21], [7.852, 0.128, 11.152], [1.316, 8.785, 7.707], [4.153, 4.334, 8.162], [1.986, 2.531, 11.915], [5.995, 3.208, 6.153], [0.04, 7.7, 5.698], [4.352, 5.691, 7.303], [10.286, 6.955, 11.88], [1.803, 1.797, 15.17], [7.597, 3.036, 6.047], [9.241, 5.176, 5.809], [3.022, 10.205, 9.266], [0.515, 2.815, 11.341], [6.991, 6.644, 11.209], [9.753, 3.099, 7.519], [6.974, 8.18, 11.662], [5.626, 4.54, 5.288], [3.855, 8.33, 7.602], [4.02, 8.399, 5.973], [4.667, 7.1, 5.236], [5.421, 1.825, 5.549], [1.115, 1.322, 7.728], [5.494, 10.036, 10.295], [2.792, 3.655, 7.563], [5.012, 0.698, 7.899], [2.661, 8.774, 8.625], [3.067, 4.83, 5.168], [4.285, 3.69, 12.094], [8.626, 5.834, 8.864], [3.927, 2.955, 16.908], [5.68, 3.213, 18.655], [2.184, 2.238, 22.62], [5.66, 0.518, 18.852], [3.956, 9.632, 18.486], [3.788, 0.42, 16.995], [7.434, 8.636, 22.193], [2.183, 6.049, 21.098], [0.434, 8.637, 22.196], [0.434, 3.385, 22.195], [7.434, 7.162, 20.805], [2.107, 0.53, 18.937], [0.433, 9.887, 20.611], [9.22, 0.541, 18.982], [0.435, 1.914, 20.806], [5.685, 7.491, 22.619], [0.434, 4.637, 20.613], [5.734, 7.019, 17.322], [9.182, 9.93, 22.566], [4.065, 8.191, 16.804], [0.405, 8.225, 16.916], [3.629, 5.795, 14.13], [9.183, 2.238, 22.619], [9.165, 3.232, 18.811], [3.935, 8.635, 22.196], [7.433, 1.913, 20.805], [5.687, 1.718, 17.067], [5.683, 6.049, 21.097], [0.33, 0.392, 16.917], [2.164, 3.272, 18.674], [5.729, 5.744, 18.938], [0.694, 5.576, 16.783], [2.184, 7.489, 22.622], [9.21, 8.521, 18.767], [5.683, 0.8, 21.095], [9.184, 7.489, 22.621], [7.471, 8.142, 17.05], [2.12, 5.804, 18.947], [3.932, 4.635, 20.614], [0.438, 9.623, 18.523], [7.433, 9.886, 20.609], [2.21, 7.021, 17.249], [3.932, 9.885, 20.612], [2.225, 8.5, 18.634], [2.181, 9.93, 22.57], [2.183, 0.8, 21.096], [0.434, 7.164, 20.806], [9.184, 0.801, 21.094], [5.684, 2.24, 22.62], [5.683, 4.681, 22.572], [5.661, 8.48, 18.751], [9.276, 5.8, 18.843], [7.434, 3.385, 22.196], [3.934, 1.913, 20.806], [7.43, 5.611, 16.96], [3.933, 7.162, 20.809], [7.432, 4.636, 20.612], [2.181, 4.68, 22.572], [7.392, 4.275, 18.51], [9.184, 6.05, 21.096], [7.427, 9.614, 18.501], [0.32, 2.984, 16.936], [7.47, 2.929, 16.901], [2.252, 1.79, 17.212], [3.948, 4.332, 18.46], [9.183, 4.679, 22.569], [5.941, 6.918, 15.109], [9.129, 1.776, 17.391], [5.684, 9.931, 22.569], [0.447, 4.395, 18.495], [9.195, 7.105, 17.261], [3.934, 3.385, 22.197], [2.145, 7.649, 15.129], [3.917, 5.758, 17.025], [7.681, 5.315, 14.714], [3.88, 9.684, 14.444], [0.962, 3.945, 14.927], [9.265, 4.03, 14.601], [6.388, 4.172, 14.305], [4.056, 7.555, 14.434], [5.542, 1.233, 15.095], [10.228, 9.209, 13.532], [6.036, 10.198, 12.976], [8.97, 6.645, 15.134], [1.284, 9.914, 14.975]]}, "notes_on_the_results": {"known_limit": "Where our DFT code holds a lanthanide's 4f shell in the core, it uses pslibrary's PAW files with an added f projector. That projector was set by agreement with VASP, so a repeat in VASP isn't wholly independent. "}, "run_times": ["melt and quench of 2 cells with the learned potential PET-MAD, 64 runs (157 atoms): 1,991 to 5,179 s each on 4 vCPUs (AMD EPYC, Intel Xeon).", "r²SCAN relaxation in our DFT code, 126 runs (157 atoms): 367 to 2,082 s each on 16 vCPUs (AMD EPYC, Intel Xeon).", "HSE06 single point in our DFT code, 4 runs (157 atoms): 545 to 947 s each on 16 vCPUs (AMD EPYC)."]}